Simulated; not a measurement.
{"formula": "Ti4V9", "space_group": "R-3m", "property": "magnetic ground state among collinear orders", "method": {"name": "r²SCAN", "program": "dft", "known_error": "On metals of V to Ni other than oxides and halides in our tests, it told rightly whether a magnet has a net moment or is an antiferromagnet in 82 of 96, made strong magnets' net moments 14% too large on average, and gave moments to 13 of 22 that have no magnetic order. Its competing phases and elements may have used any of our builds. Put on one zero, their energies agreed within 0.13 meV per atom in nine of ten, but about one magnetic run in fifty ended in another state."}, "structure": {"cell": {"a": 4.965, "c": 26.692}, "sites": [["Ti", "6c", 0, 0, 0.1666], ["Ti", "6c", 0, 0, 0.4537], ["V", "3a", 0, 0, 0], ["V", "6c", 0, 0, 0.3501], ["V", "18h", 0.1636, 0.8364, 0.7391]], "relaxed_in": "r²SCAN", "starting_structure": "a calculated one from the Open Quantum Materials Database"}, "values": {"magnetic_order": "none", "kind_of_order_is_decided_in_this_method": true, "net_moment_μB_per_formula_unit": 0.0}, "ground_state": {"method": "r²SCAN", "program": "dft", "energy_above_hull_meV_per_atom": 127}, "notes_on_the_results": {"notes": ["No lower state came from starting with parallel or opposed spins."]}}